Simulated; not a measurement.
{"formula": "C12H20N4O12P4", "space_group": "P-1", "property": "electric field gradients and quadrupole couplings", "method": {"name": "r²SCAN+rVV10", "program": "dft", "known_error": "In our tests on 74 crystals, 83 quadrupole couplings of various elements lay typically 10% from the measured ones, and within 25% four times in five, though small ones can be far off."}, "notes": ["The gradients are for atoms at rest. Vzz is the tensor's principal value of largest size. A coupling is the size of eQVzz/h, for the isotope's tabulated quadrupole moment Q (Stone, IAEA, INDC(NDS)-0833, 2021). A site's number counts its element's sites in the structure's order.", "Our tests had no ²H, and no ¹⁴N in a molecule. Where water or a CH₃, NH₃ or NH₄ group turns, a measured coupling is an average, and can be far smaller.", "The remaining notes are on the crystal's structure and ground state.", "In a crystal of molecules, the gap in r²SCAN+rVV10 was typically 35 to 45% narrower than by G₀W₀ in our tests."], "caution": "Some of these results are doubtful; see the notes after them.", "structure": {"cell": {"a": 7.765, "b": 8.232, "c": 9.36, "alpha": 114.59, "beta": 98.25, "gamma": 107.89}, "sites": [["C", "2i", 0.0025, 0.2883, 0.4639], ["C", "2i", 0.0904, 0.8257, 0.3554], ["C", "2i", 0.0949, 0.2075, 0.7153], ["C", "2i", 0.1454, 0.1673, 0.8544], ["C", "2i", 0.1899, 0.3255, 0.5298], ["C", "2i", 0.2358, 0.2833, 0.6555], ["H", "2i", 0.0452, 0.6868, 0.6368], ["H", "2i", 0.0225, 0.0593, 0.8553], ["H", "2i", 0.1035, 0.3722, 0.0561], ["H", "2i", 0.2112, 0.8877, 0.3207], ["H", "2i", 0.2593, 0.1162, 0.8443], ["H", "2i", 0.2989, 0.3354, 0.1079], ["H", "2i", 0.2768, 0.8192, 0.5322], ["H", "2i", 0.2972, 0.3825, 0.481], ["H", "2i", 0.3013, 0.4713, 0.0125], ["H", "2i", 0.3818, 0.3081, 0.7068], ["P", "2i", 0.2844, 0.7609, 0.953], ["P", "2i", 0.4616, 0.1578, 0.2416], ["O", "2i", 0.08, 0.6263, 0.8661], ["O", "2i", 0.2879, 0.9631, 0.0915], ["O", "2i", 0.3602, 0.8341, 0.8288], ["O", "2i", 0.4094, 0.3238, 0.2643], ["O", "2i", 0.4195, 0.6993, 0.0242], ["O", "2i", 0.4921, 0.8755, 0.6154], ["N", "2i", 0.1314, 0.7863, 0.4779], ["N", "2i", 0.2174, 0.3491, 0.0172]], "relaxed_in": "r²SCAN+rVV10", "starting_structure": "a measured one from the Crystallography Open Database"}, "values": {"sites": {"C1": {"Vzz_1e21_V_per_m2": -3.47, "asymmetry": 0.78}, "C2": {"Vzz_1e21_V_per_m2": -3.31, "asymmetry": 0.88}, "C3": {"Vzz_1e21_V_per_m2": 2.66, "asymmetry": 0.25}, "C4": {"Vzz_1e21_V_per_m2": 3.37, "asymmetry": 0.58}, "C5": {"Vzz_1e21_V_per_m2": 3.63, "asymmetry": 0.3}, "C6": {"Vzz_1e21_V_per_m2": 4.4, "asymmetry": 0.06}, "H1": {"Vzz_1e21_V_per_m2": 2.66, "asymmetry": 0.06, "isotope": "2H", "quadrupole_coupling_size_MHz": 0.184, "highest_NQR_line_MHz": 0.141}, "H2": {"Vzz_1e21_V_per_m2": 2.68, "asymmetry": 0.06, "isotope": "2H", "quadrupole_coupling_size_MHz": 0.185, "highest_NQR_line_MHz": 0.142}, "H3": {"Vzz_1e21_V_per_m2": 2.33, "asymmetry": 0.08, "isotope": "2H", "quadrupole_coupling_size_MHz": 0.161, "highest_NQR_line_MHz": 0.124}, "H4": {"Vzz_1e21_V_per_m2": 2.66, "asymmetry": 0.09, "isotope": "2H", "quadrupole_coupling_size_MHz": 0.184, "highest_NQR_line_MHz": 0.142}, "H5": {"Vzz_1e21_V_per_m2": 2.62, "asymmetry": 0.06, "isotope": "2H", "quadrupole_coupling_size_MHz": 0.181, "highest_NQR_line_MHz": 0.138}, "H6": {"Vzz_1e21_V_per_m2": 2.12, "asymmetry": 0.08, "isotope": "2H", "quadrupole_coupling_size_MHz": 0.147, "highest_NQR_line_MHz": 0.113}, "H7": {"Vzz_1e21_V_per_m2": 1.69, "asymmetry": 0.24, "isotope": "2H", "quadrupole_coupling_size_MHz": 0.117, "highest_NQR_line_MHz": 0.095}, "H8": {"Vzz_1e21_V_per_m2": 2.7, "asymmetry": 0.06, "isotope": "2H", "quadrupole_coupling_size_MHz": 0.186, "highest_NQR_line_MHz": 0.142}, "H9": {"Vzz_1e21_V_per_m2": 2.47, "asymmetry": 0.06, "isotope": "2H", "quadrupole_coupling_size_MHz": 0.171, "highest_NQR_line_MHz": 0.131}, "H10": {"Vzz_1e21_V_per_m2": 2.78, "asymmetry": 0.03, "isotope": "2H", "quadrupole_coupling_size_MHz": 0.192, "highest_NQR_line_MHz": 0.146}, "P1": {"Vzz_1e21_V_per_m2": -8.36, "asymmetry": 0.52}, "P2": {"Vzz_1e21_V_per_m2": -8.36, "asymmetry": 0.63}, "O1": {"Vzz_1e21_V_per_m2": 7.8, "asymmetry": 0.22, "isotope": "17O", "quadrupole_coupling_size_MHz": 4.83, "highest_NQR_line_MHz": 1.43}, "O2": {"Vzz_1e21_V_per_m2": 12.9, "asymmetry": 0.44, "isotope": "17O", "quadrupole_coupling_size_MHz": 7.98, "highest_NQR_line_MHz": 2.31}, "O3": {"Vzz_1e21_V_per_m2": 13.1, "asymmetry": 0.3, "isotope": "17O", "quadrupole_coupling_size_MHz": 8.1, "highest_NQR_line_MHz": 2.39}, "O4": {"Vzz_1e21_V_per_m2": 7.8, "asymmetry": 0.02, "isotope": "17O", "quadrupole_coupling_size_MHz": 4.83, "highest_NQR_line_MHz": 1.45}, "O5": {"Vzz_1e21_V_per_m2": 7.55, "asymmetry": 0.04, "isotope": "17O", "quadrupole_coupling_size_MHz": 4.67, "highest_NQR_line_MHz": 1.4}, "O6": {"Vzz_1e21_V_per_m2": 7.85, "asymmetry": 0.36, "isotope": "17O", "quadrupole_coupling_size_MHz": 4.86, "highest_NQR_line_MHz": 1.42}, "N1": {"Vzz_1e21_V_per_m2": -2.28, "asymmetry": 0.89, "Vzz_axis": "towards a neighbouring H", "isotope": "14N", "quadrupole_coupling_size_MHz": 1.13, "highest_NQR_line_MHz": 1.1}, "N2": {"Vzz_1e21_V_per_m2": 3.62, "asymmetry": 0.24, "Vzz_axis": "towards a neighbouring C", "isotope": "14N", "quadrupole_coupling_size_MHz": 1.79, "highest_NQR_line_MHz": 1.45}}}, "ground_state": {"method": "r²SCAN+rVV10", "program": "dft", "energy_above_hull_meV_per_atom": 126, "magnetic_order": "none"}, "notes_on_the_results": {"notes": ["By Löwdin's projections, N1's p orbital along the axis of Vzz holds 1.37 electrons, and the two across it 1.27 each on average; N2's p orbital along the axis of Vzz holds 1.24 electrons, and the two across it 1.43 each on average. These counts move charge from anions to cations, so they compare only between sites with like neighbours, and to about 0.03 electron. In our tests an imbalance of under 0.2 electron followed the gradient poorly.", "Where the asymmetry is near 1, Vzz's sign and axis say little."]}, "run_times": {"this_property": ["r²SCAN+rVV10 single point with electric field gradients (52 atoms, 80 k-points): 19 s on 16 vCPUs (AMD EPYC).", "r²SCAN+rVV10 single point (52 atoms, 80 k-points): 35 s on 16 vCPUs (AMD EPYC).", "Together these used 14 vCPU-minutes."]}}